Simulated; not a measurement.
{"formula": "GaAlSb2", "space_group": "P-4m2", "property": "a dopant's or impurity's charge states, levels and formation energy", "of": {"defect": "S on Sb's site"}, "series": ["Guests on Sb's site in GaAlSb2 (P-4m2)", "S on Sb's site in different crystals"], "results": {"r²SCAN+rVV10": {"method": {"name": "r²SCAN+rVV10 supercell at one k-point, searched from several starting structures in PBEsol, corrected for its size, and set against HSE06's band edges, with the energies of the states that are stable or nearly so from a larger supercell of 96 atoms at four k-points", "program": "VASP 6.6.1 for the supercells and the alignment of the band edges, and our DFT code for the host's permittivities, gap in HSE06 and competing phases, with our own scripts for the search, the relaxations and the size correction", "known_error": "As it's run here, 16 levels of single donors were 0.12 eV from measured ones on average, or 39% of their mean depth. It gave no value for 4 more, which may be the harder ones. The tests of the method as it's run here weren't blind: the calculation, and our rules for which values count, were refined after results on those cases had been seen, though nothing was fitted to them. With earlier builds and no larger supercell, a blind test missed our pass mark on 20 donors, whose depths were 0.15 eV from measured ones on average (75% of the mean depth). Formation energies were checked only for 8 interstitial 3d metals in Si, and were 0.43 eV (16%) from measured ones on average, and mostly too low.", "formation_energies": "They are VASP's, all lowered by 0.02 eV, which is our DFT code's difference from it on single points at a charge of +1, each with its own elements. That is because VASP's PAW files here are lighter."}, "values": {"host_band_gap_in_HSE06_eV": 1.09, "stable_charges": [1, 0], "transition_levels": [{"charges": "+1/0", "rests_on": "a hydrogen-like model with r²SCAN's band mass", "above_valence_band_eV": 1.08, "below_conduction_band_eV": 0.01, "kind": "shallow donor"}], "formation_energy_with_fermi_level_at_valence_band_top_eV": {"+1": 0.65, "0": 1.73, "-1": 2.94}, "formation_energy_with_fermi_level_in_mid_gap_eV": 1.19, "growth_for_these_energies": {"favours_the_defect": "most", "chemical_potentials_from_elements_at_0_K_eV": {"S": -2.06, "Sb": -0.41}, "in_equilibrium_with": ["elemental Ga", "solid GaSb from the Materials Project", "solid AlSb from the Materials Project", "solid Al₂S₃ from the Materials Project"]}}, "bader_charges": {"method": "Bader's partition of r²SCAN+rVV10's density in our DFT code, on VASP's structures and spins, in units of e. They are usually much smaller than formal charges.", "by_the_cell's_charge": {"+1": {"guest": -1.35, "atom_that_it_replaces": -1.12, "nearest_neighbours": [{"element": "Ga", "count": 2, "mean_charge": 0.54, "in_the_perfect_crystal": 0.4}, {"element": "Al", "count": 2, "mean_charge": 1.91, "in_the_perfect_crystal": 1.84}]}}}, "second_code": {"method": "Our DFT code repeated the stable states in r²SCAN+rVV10 as single points on VASP's structures and spins, with its own PAW files and its own energies of the elements. It then searched each for a lower electronic state, with the spin free and the atoms held. The structures, the band edges, any change in a larger supercell and any hydrogen-like estimate are taken from the first calculation, so those aren't checked.", "formation_energy_from_the_elements_in_mid_gap": {"VASP_eV": -0.43, "dft_eV": -0.45, "difference_as_percent": -3.7}, "search_by_charge": {"+1": "It found no state more than 0.05 eV lower."}}}, "HSE06": {"method": {"name": "HSE06 supercell at one k-point, with the atoms relaxed from where r²SCAN+rVV10 left them after a search in PBEsol, and corrected for its size, with r²SCAN+rVV10's changes of energy in a larger supercell of 96 atoms at four k-points", "program": "Our DFT code, after the semilocal runs in VASP 6.6.1, with our own scripts for the search, the relaxations and the size correction", "known_error": "As it's run here, 19 levels of single donors were 0.10 eV from measured ones on average, or 32% of their mean depth. It gave no value for 1 more, which may be the harder ones. The tests of the method as it's run here weren't blind: the calculation, and our rules for which values count, were refined after results on those cases had been seen, though nothing was fitted to them. With an earlier build of VASP, no larger supercell and the atoms held, a blind test missed our pass mark on 20 donors, whose depths were 0.13 eV from measured ones on average (59% of the mean depth)."}, "values": {"host_band_gap_eV": 1.09, "stable_charges": [1, 0], "transition_levels": [{"charges": "+1/0", "above_valence_band_eV": 1.06, "below_conduction_band_eV": 0.04, "doubt": "One of its states may have a widely spread carrier, so it is less sure"}]}}, "DD-RSH-CAM": {"method": {"name": "DD-RSH-CAM supercell at one k-point, with the atoms relaxed from where r²SCAN+rVV10 left them after a search in PBEsol, and corrected for its size, with r²SCAN+rVV10's changes of energy in a larger supercell of 96 atoms at four k-points", "program": "Our DFT code, after the semilocal runs in VASP 6.6.1, with our own scripts for the search, the relaxations and the size correction", "known_error": "As it's run here, 20 levels of single donors were 0.15 eV from measured ones on average, or 50% of their mean depth, and mostly too deep. The tests of the method as it's run here weren't blind: the calculation, and our rules for which values count, were refined after results on those cases had been seen, though nothing was fitted to them. With an earlier build of VASP, no larger supercell and the atoms held, a blind test missed our pass mark on 17 donors, whose depths were 0.19 eV from measured ones on average (79% of the mean depth)."}, "values": {"host_band_gap_eV": 1.16, "stable_charges": [1, 0], "transition_levels": [{"charges": "+1/0", "above_valence_band_eV": 1.06, "below_conduction_band_eV": 0.11, "doubt": "One of its states may have a widely spread carrier, so it is less sure"}]}}}, "agreement": "The functionals r²SCAN+rVV10, HSE06 and DD-RSH-CAM agree that this defect can turn positive (a donor level), and that it is stable at a charge of +1 and 0. A level counts here however deep it is, and needn't dope the crystal. The one level that can be compared is (+1/0): r²SCAN+rVV10, HSE06 and DD-RSH-CAM put it 99%, 97% and 91% of the way up their gaps, and differ by 8% of the gap. In r²SCAN+rVV10 it is taken as shallow, with a hydrogen-like model's depth. These results aren't independent: the hybrids start from r²SCAN+rVV10's structures and spins, or from each other's, and try no other charge, and r²SCAN+rVV10 takes HSE06's band edges.", "formation_energy_from_the_elements_in_mid_gap": {"about": "The guest comes from its element at 0 K, and any atom that it replaces returns to its own, so no compound limits their chemical potentials. The Fermi level is in the middle of HSE06's gap, and each method has its own lowest charge there. The elements have r²SCAN's structures and magnetic orders in each method, but for weak moments and moves worth under 0.05 eV, and any change that r²SCAN found in a larger supercell is added in each. Unless it's noted otherwise, the r²SCAN and rev-vdW-DF2 values are VASP's, shifted by our DFT code's difference from it on single points in r²SCAN. The HSE06 value comes from the same code and supercells as its levels, with no dispersion forces. The rev-vdW-DF2 value comes from single points in VASP on r²SCAN's structures and spins, at each charge within 0.5 eV of the lowest in r²SCAN. HSE06's and rev-vdW-DF2's formation energies haven't been checked against measurements.", "r²SCAN+rVV10": {"program": "VASP, shifted towards our DFT code", "charge": 1, "energy_eV": -0.45}, "HSE06": {"program": "our DFT code", "charge": 1, "energy_eV": -0.34, "by_charge_with_fermi_level_at_valence_band_top_eV": {"+1": -0.89, "0": 0.17}}, "rev-vdW-DF2": {"program": "VASP, shifted towards our DFT code", "charge": 1, "energy_eV": -0.67}, "agreement": {"on_the_sign": "they agree", "spread_eV": 0.33, "spread_as_percent_of_the_mean_size": 68}}, "explaining_quantities": {"about": "These are for the first supercell, and the charges that came out stable, except those whose energy is only an estimate. Each functional relaxes from the last one's structure, and stops once it's predicted to gain under 8 meV more (16 in r²SCAN, after its first step), so distances may be a few hundredths of an Å off its own minimum, or still the last one's. One k-point can split bonds that should be equal, by as much as 6% for a soft centre in a narrow gap, and so a splitting of that size doesn't show a real distortion. A guest's move off its site may be false too. Orbitals are Kohn–Sham ones at the supercell's one k-point, which misses the band edges, and count from that functional's own valence-band top with no correction for the cell's charge, so they aren't transition levels. The nearest atoms needn't all be bonded.", "host_band_edges_on_r²SCAN+rVV10's_structure_with_the_mean_potentials_aligned": {"r²SCAN+rVV10": {"valence_band_top_eV": 0.0, "conduction_band_bottom_eV": 0.73}, "HSE06": {"valence_band_top_eV": -0.23, "conduction_band_bottom_eV": 0.86}}, "host_static_permittivity_in_r²SCAN_principal_values": [13.6, 13.6, 13.6], "r²SCAN+rVV10": {"moments_and_shares": "within VASP's atomic spheres", "nearest_atoms_of_the_replaced_atom_Å": {"Ga": [2.65, 2.65], "Al": [2.66, 2.66]}, "by_charge": {"+1": {"no_atom_moved_in_this_functional": true, "nearest_atoms_Å": {"Al": [2.44, 2.45], "Ga": [2.61, 2.63]}, "guest_off_its_site_Å": 0.02, "largest_move_of_a_host_atom_Å": 0.22, "the_cell's_moment_μB": 0, "highest_filled_orbital": {"eV": -0.24, "percent_on_the_guest": 2}, "lowest_empty_orbital": {"eV": 1.05, "percent_on_the_guest": 9}}}}, "HSE06": {"moments_and_shares": "Hirshfeld's and Voronoi's, in our DFT code", "nearest_atoms_of_the_replaced_atom_Å": {"Ga": [2.65, 2.65], "Al": [2.66, 2.66]}, "by_charge": {"+1": {"no_atom_moved_in_this_functional": true, "nearest_atoms_Å": {"Al": [2.43, 2.44], "Ga": [2.61, 2.63]}, "guest_off_its_site_Å": 0.02, "largest_move_of_a_host_atom_Å": 0.22, "the_cell's_moment_μB": 0, "highest_filled_orbital": {"eV": -0.28, "percent_on_the_guest": 1}, "lowest_empty_orbital": {"eV": 1.44, "percent_on_the_guest": 8}}, "0": {"nearest_atoms_Å": {"Al": [2.41, 2.42], "Ga": [2.58, 2.61]}, "guest_off_its_site_Å": 0.08, "largest_move_of_a_host_atom_Å": 0.21, "the_cell's_moment_μB": 1, "moment_on_the_guest_μB": 0.08, "highest_filled_orbital": {"eV": 1.07, "percent_on_the_guest": 9}, "lowest_empty_orbital": {"eV": 1.59, "percent_on_the_guest": 7}}}}, "DD-RSH-CAM": {"moments_and_shares": "Hirshfeld's and Voronoi's, in our DFT code", "nearest_atoms_of_the_replaced_atom_Å": {"Al": [2.65, 2.65], "Ga": [2.66, 2.66]}, "by_charge": {"+1": {"no_atom_moved_in_this_functional": true, "nearest_atoms_Å": {"Al": [2.43, 2.44], "Ga": [2.62, 2.63]}, "guest_off_its_site_Å": 0.02, "largest_move_of_a_host_atom_Å": 0.22, "the_cell's_moment_μB": 0, "highest_filled_orbital": {"eV": -0.27, "percent_on_the_guest": 1}, "lowest_empty_orbital": {"eV": 1.47, "percent_on_the_guest": 8}}, "0": {"no_atom_moved_in_this_functional": true, "nearest_atoms_Å": {"Al": [2.4, 2.41], "Ga": [2.57, 2.6]}, "guest_off_its_site_Å": 0.06, "largest_move_of_a_host_atom_Å": 0.23, "the_cell's_moment_μB": 1, "moment_on_the_guest_μB": 0.08, "highest_filled_orbital": {"eV": 1.06, "percent_on_the_guest": 8}, "lowest_empty_orbital": {"eV": 1.61, "percent_on_the_guest": 7}}}}}, "structure": {"host": {"relaxed_in": "r²SCAN+rVV10", "relaxed_by": "our DFT code", "cell": {"a": 4.338, "c": 6.129}, "sites": [["Ga", "1a", 0, 0, 0], ["Al", "1c", 0.5, 0.5, 0.5], ["Sb", "2g", 0, 0.5, 0.2487]], "starting_structure": "an ordered model of a disordered alloy, made by putting other elements into a structure from the Materials Project or the Crystallography Open Database and relaxing it with the learned potential PET-OMat"}, "defect_in_r²SCAN+rVV10": {"supercell_vectors_Å": [[-4.338, -8.677, -6.129], [4.338, -8.677, 6.129], [-8.677, 4.338, 6.129]], "the_16_nearest_atoms_from_the_guest_by_charge_Å": {"+1": [["Al", -1.99, 0.02, 1.41], ["Al", 2.0, 0.02, 1.4], ["Ga", 0.0, -2.14, -1.5], ["Ga", 0.01, 2.16, -1.5], ["Sb", 2.11, -2.13, 3.01], ["Sb", -2.13, -2.12, 3.01], ["Sb", 4.25, -0.01, -0.06], ["Sb", -4.26, 0.03, -0.01], ["Sb", -2.12, 2.16, 3.01], ["Sb", 2.12, 2.17, 3.01], ["Sb", -2.18, -2.1, -3.03], ["Sb", 2.16, -2.12, -3.05], ["Sb", 2.16, 2.15, -3.04], ["Sb", -2.17, 2.16, -3.04], ["Sb", -0.03, -4.33, 0.0], ["Sb", 0.02, 4.36, 0.0]]}}}, "notes": {"on all the methods": ["Charges from +1 to −3 were calculated, in a supercell of 48 atoms whose images lie 11.5 Å apart. There, at one mean-value k-point, away from Γ, VASP relaxed 49 defect structures with PBEsol, and then, with r²SCAN+rVV10, the best at each charge that the defect held. A relaxation stops, often at its first step in the second functional, once it is predicted to gain under 4 meV more in the first or 8 meV in the second (16 after its first step), and that gain is counted. One that runs out of steps may have up to 50 meV left. The size correction (after Kumagai and Oba) uses a static permittivity of 13.6. Of the structures in PBEsol, 20 began from random distortions, at charges of +1, 0 and −1. Where PBEsol left other forms near the best there, the lowest few were relaxed in r²SCAN+rVV10 too. Last, seven in PBEsol began from the best structure of a nearby charge. That stage found no clearly lower state that is counted.", "Only the nearest neighbours are listed, so longer bonds may be left out.", "Every value leaves out spin–orbit coupling, which in r²SCAN+rVV10 narrows the host's gap by 0.21 eV (28%).", "The host was relaxed with its symmetry kept. On a coarser k-mesh that both codes took, VASP's gap with the supercell's PAW files differs from our DFT code's in HSE06 by +0.032 eV (+2.9%), and in DD-RSH-CAM by +0.132 eV (+11.2%). The conduction-band bottom is set by our DFT code's gap, so depths below it from VASP's cells would change by as much against VASP's own.", "DD-RSH-CAM's share of exact exchange comes from the electronic permittivity in r²SCAN, and wasn't made self-consistent. Fitted to the screening in the random-phase approximation on r²SCAN's bands, its inverse range is 1.15 Å⁻¹.", "The search can still miss a lower structure. In 91 settled defects of a random sample, twelve further random starting structures at each charge that they held lowered the least energy at some Fermi level by over 0.1 eV in 11, in r²SCAN's first supercell. The median of those falls was 0.4 eV (17% of the gap), and the largest 1.9 eV. Counting unstable charges too, 27 of 424 states fell by over 0.1 eV. This record's values include no such further random structures.", "To scale any error here, 0.1 eV is 9.1% of this crystal's gap in HSE06. The tests and other runs of ours that the methods' notes cite mostly used earlier builds of the programs."], "on r²SCAN+rVV10": ["Aligned by the mean electrostatic potential, HSE06's valence-band top lies 0.23 eV below r²SCAN+rVV10's, and its conduction-band bottom 0.13 eV above r²SCAN+rVV10's, whose gap is 0.73 eV with the supercell's settings. Unless it is said below, a deep level stays put while those edges move, so its depth changes by that edge's shift.", "With r²SCAN+rVV10, VASP also relaxed the states that are stable or nearly so in a larger supercell, of 96 atoms whose images lie 15.0 Å apart, and corrected them likewise. That changed their energies by +0.02 eV at +1, −0.09 eV at 0 and +0.11 eV at −1. In that cell they and the perfect crystal were last relaxed with four k-points in place of one, which by itself changed their energies by up to 0.04 eV, except that a state with a trapped or a widely spread carrier kept one, and takes that change from a state without it. The results include those changes, while the structures are the first cell's. Any other charge takes the change of the nearest one that was repeated. Counting from the valence-band top, the first cell alone gave (+1/0) shallow, about 0.01 eV from the conduction-band bottom by a hydrogen-like model.", "The level (+1/0) is shallow: no deeper state of its electron was found by a search that began in PBEsol, and a hydrogen-like model with a calculated band mass of 0.14 free-electron masses binds it by roughly 0.01 eV. No negative state was found to be stable in the gap (though the crossing (+1/−1) lies only 0.06 eV inside the conduction band).", "At a charge of +1, it has 2 Al at 2.44 Å and 2 Ga at 2.62 Å, where Sb had 2 Ga at 2.65 Å and 2 Al at 2.66 Å.", "At a charge of −1 it or the atoms near it can rearrange, but the best such structure that was found misses being stable by 0.12 eV where it comes nearest: it has 2 Al at 2.32 to 2.34 Å and 1 Ga at 2.42 Å, where Sb had 2 Ga at 2.65 Å and 2 Al at 2.66 Å (of which 1 Ga is now 3.29 Å away), and lies 1.0 Å off the site, and one Ga atom has moved 1.0 Å off its site.", "These energies put the crystal 4 meV per atom above its competing phases of other formulas, which is within the functional's error, so it is taken as level with them, which narrows the chemical potentials' range or fixes them.", "With the Fermi level at the valence-band top, the formation energy is 4.75 eV at a charge of −2 and 6.47 eV at −3. By these runs those charges are never stable, and in a larger cell the defect may not keep them.", "The chemical potentials rest on energies at 0 K in r²SCAN+rVV10, by our DFT code, of the elements, the host and any competing phases, each relaxed within its symmetry and searched for lower magnetic states in small cells. Those phases were picked from lists of known and predicted crystals by earlier calculations and learned potentials' estimates, so one may have been missed. Unmeasured cells that seem to be only the host with a little of the guest weren't counted."], "on HSE06": ["Our DFT code then relaxed the perfect cell and five of the defect's structures in HSE06, on the same lattice but without dispersion forces. The perfect cell's atoms moved by up to 0.01 Å, which gained 0.00 eV, and the defect's structures were given the same moves beforehand. The valence-band top and the gap of 1.09 eV are HSE06's by our DFT code for the crystal's own cell, whose atoms were relaxed likewise, but on a k-mesh and with its symmetry kept. That hardly changed the gap.", "A carrier is widely spread in the hybrid. Such an electron's level is less sure.", "At each structure's end our DFT code searched for a lower electronic state, with the net spin free. The atoms were held in that search, so it can miss a state that is lower only once they have moved. For the states that count it found none more than 0.03 eV lower.", "With r²SCAN+rVV10, VASP also relaxed the states that are stable or nearly so in a larger supercell, of 96 atoms whose images lie 15.0 Å apart, and corrected them likewise. That changed their energies by +0.02 eV at +1, −0.09 eV at 0 and +0.11 eV at −1. In that cell they and the perfect crystal were last relaxed with four k-points in place of one, which by itself changed their energies by up to 0.04 eV, except that a state with a trapped or a widely spread carrier kept one, and takes that change from a state without it. HSE06 wasn't run in that cell, and its energies at those charges are given the same changes. Any other charge takes the change of the nearest one that was repeated.", "As the Fermi level rises through the gap, the defect's charge goes from +1 to 0. (+1/0) lies 1.06 eV above the valence-band top and 0.04 eV below the conduction-band bottom. No negative state was found to be stable in the gap (though the crossing (0/−1) lies only 0.19 eV inside the conduction band).", "Counting from the valence-band top, the study from r²SCAN+rVV10's energies, in the same gap, has (+1/0) shallow, about 0.01 eV from the conduction-band bottom by a hydrogen-like model.", "At a charge of +1, it has 2 Al at 2.44 Å and 2 Ga at 2.62 Å, where Sb had 2 Ga at 2.65 Å and 2 Al at 2.66 Å. At a charge of 0, with one unpaired electron and 45% of the atoms' spin on two Ga, one S and one Sb, it has 2 Al at 2.41 Å and 2 Ga at 2.58 to 2.61 Å, where Sb had 2 Ga at 2.65 Å and 2 Al at 2.66 Å.", "At a charge of −1 it can rearrange, but the best such structure that was found misses being stable by 0.19 eV where it comes nearest: it has 2 Al at 2.31 to 2.34 Å and 1 Ga at 2.41 Å, where Sb had 2 Ga at 2.65 Å and 2 Al at 2.66 Å (of which 1 Ga is now 3.29 Å away), and lies 1.0 Å off the site, and one Ga atom has moved 1.0 Å off its site.", "The defect's own relaxation in HSE06 gained 0.00 eV at +1, 0.01 eV at 0, 0.01 eV at −1, 0.01 eV at −2 and 0.01 eV at −3. At a charge of 0 a carrier has a wide orbital, which in so small a cell gains up to 0.09 eV too much by exchange with itself, so it may be bound that much less."], "on DD-RSH-CAM": ["Our DFT code then relaxed the perfect cell and five of the defect's structures in DD-RSH-CAM, on the same lattice but without dispersion forces. The perfect cell's atoms moved by up to 0.02 Å, which gained 0.02 eV, and the defect's structures were given the same moves beforehand. The valence-band top and the gap of 1.16 eV are DD-RSH-CAM's by our DFT code for the crystal's own cell, whose atoms were relaxed likewise, but on a k-mesh and with its symmetry kept. That narrowed the gap by 0.01 eV. DD-RSH-CAM's share of exact exchange falls from 100% at short range to 8% at long range, which is the inverse of the crystal's electronic permittivity, and is half way between at 0.4 Å.", "A carrier is widely spread in the hybrid. Such an electron's level is less sure.", "At each structure's end our DFT code searched for a lower electronic state, with the net spin free. The atoms were held in that search, so it can miss a state that is lower only once they have moved. For the states that count it found none more than 0.03 eV lower.", "With r²SCAN+rVV10, VASP also relaxed the states that are stable or nearly so in a larger supercell, of 96 atoms whose images lie 15.0 Å apart, and corrected them likewise. That changed their energies by +0.02 eV at +1, −0.09 eV at 0 and +0.11 eV at −1. In that cell they and the perfect crystal were last relaxed with four k-points in place of one, which by itself changed their energies by up to 0.04 eV, except that a state with a trapped or a widely spread carrier kept one, and takes that change from a state without it. DD-RSH-CAM wasn't run in that cell, and its energies at those charges are given the same changes. Any other charge takes the change of the nearest one that was repeated.", "As the Fermi level rises through the gap, the defect's charge goes from +1 to 0. (+1/0) lies 1.06 eV above the valence-band top and 0.11 eV below the conduction-band bottom. No negative state was found to be stable in the gap (though the crossing (0/−1) lies only 0.12 eV inside the conduction band).", "Counting from the valence-band top, the study from r²SCAN+rVV10's energies, in HSE06's gap of 1.1 eV, has (+1/0) shallow, about 0.01 eV from the conduction-band bottom by a hydrogen-like model.", "At a charge of +1, it has 2 Al at 2.43 Å and 2 Ga at 2.63 Å, where Sb had 2 Al at 2.65 Å and 2 Ga at 2.66 Å. At a charge of 0, with one unpaired electron and 50% of the atoms' spin on two Ga, one S and two Sb, it has 2 Al at 2.40 Å and 2 Ga at 2.59 Å, where Sb had 2 Al at 2.65 Å and 2 Ga at 2.66 Å.", "At a charge of −1 it can rearrange, but the best such structure that was found misses being stable by 0.12 eV where it comes nearest: it has 2 Al at 2.31 to 2.34 Å and 1 Ga at 2.42 Å, where Sb had 2 Al at 2.65 Å and 2 Ga at 2.66 Å (of which 1 Ga is now 3.28 Å away), and lies 1.0 Å off the site, and one Ga atom has moved 1.0 Å off its site.", "The defect's own relaxation in DD-RSH-CAM gained 0.00 eV at +1, 0.00 eV at 0, 0.01 eV at −1, 0.01 eV at −2 and 0.02 eV at −3. At a charge of 0 a carrier has a wide orbital, which in so small a cell gains up to 0.14 eV too much by exchange with itself, so it may be bound that much less."]}, "run_times": ["HSE06 single point, with a search for lower states, in our DFT code (48 atoms): 128 s on 8 vCPUs (AMD EPYC).", "HSE06 relaxation, with a search for lower states, in our DFT code, 6 runs (48 atoms): 73 to 706 s each on 8 vCPUs (AMD EPYC, Intel Xeon).", "HSE06 band edges of the host in our DFT code (4 atoms): 7 s on 16 vCPUs (AMD EPYC).", "HSE06 relaxation of the host's own cell in our DFT code (4 atoms): 20 s on 8 vCPUs (Intel Xeon).", "HSE06 band edges of the host in our DFT code (4 atoms): 28 s on 8 vCPUs (Intel Xeon).", "DD-RSH-CAM single point, with a search for lower states, in our DFT code (48 atoms): 149 s on 8 vCPUs (AMD EPYC).", "DD-RSH-CAM relaxation, with a search for lower states, in our DFT code, 6 runs (48 atoms): 109 to 937 s each on 8 vCPUs (AMD EPYC, Intel Xeon).", "DD-RSH-CAM band edges of the host in our DFT code (4 atoms): 7 s on 16 vCPUs (AMD EPYC).", "DD-RSH-CAM relaxation of the host's own cell in our DFT code (4 atoms): 11 s on 8 vCPUs (AMD EPYC).", "DD-RSH-CAM band edges of the host in our DFT code (4 atoms): 43 s on 8 vCPUs (Intel Xeon).", "HSE06 single point of a reference in our DFT code, 2 runs (2 to 32 atoms): 18 to 44 s each on 8 vCPUs (AMD EPYC).", "r²SCAN+rVV10 single point, with a search for lower states, in our DFT code, 2 runs (48 atoms): 32 to 51 s each on 8 vCPUs (AMD EPYC).", "r²SCAN+rVV10 single point of a reference in our DFT code, 2 runs (2 to 32 atoms): 5 to 8 s each on 8 vCPUs (Intel Xeon)."]}